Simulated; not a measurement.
{"film": "amorphous In–Ga–Zn oxide (In:Ga:Zn = 1:1:2)", "defect": "an oxygen vacancy", "method": "Plane-wave PAW DFT in VASP 6.6.1, with the potentials In_d, Ga_d_GW, Zn, O and H, at 450 eV, in a periodic amorphous cell of about 72 metal atoms, made self-consistent at the one k-point (¼, ¼, ¼). Each run begins with a rough one in PBEsol, which in a charged cell gives a BRMIX warning, as it starts from neutral atoms. Every run is a single point at a structure that r²SCAN relaxed in our DFT code, in a cell that a learned potential had quenched. A defect's structure is a minimum from a search about one site. It needn't be the lowest there, nor its charge the stable one. The cell has one defect for about 100 O, and a uniform background cancels any charge. Its O are matched to the perfect film's by the least movement, which also names any vacant site, and a distance from the defect is from the nearest of that site and its H. r²SCAN and LAK are meta-GGAs, and HSE06 is a screened hybrid. A hyperfine coupling, as ESR or ENDOR sees it, is between the cell's one unpaired electron and a nucleus, with the atoms at rest, scalar relativity and no spin–orbit coupling. It has an isotropic (Fermi contact) part and a dipolar one, and its principal values include both. The core's polarisation is included for O, and left out for the metals. The nuclear g-factors are 5.586 for ¹H, −0.758 for ¹⁷O, 1.231 for ¹¹⁵In, 1.344 for ⁶⁹Ga and 0.350 for ⁶⁷Zn, from PySCF's table. An atom's spin is that within its own sphere, so the atoms' spins add up to less than one, and H's small sphere holds only about 37% of a neutral H atom's. The spread is the share of the atoms over which the spin lies, by the participation ratio of their spins' sizes. The pattern's standard deviation is that in field of all the ESR lines together, resolved splittings included, from the couplings of all the cell's In, Ga and H, taken as those isotopes, over all directions, at a g of 2 and in a much greater field. It isn't one line's width, and where one nucleus gives most of it, ESR may see separate lines. In, Ga and Zn count as bonded to O within 2.65, 2.35 and 2.5 Å, and to H within 2.45, 2.2 and 2.25, and H to O within 1.3.", "film's_making": "The film is modelled by 8 cubic, periodic and stoichiometric cells of 162 atoms, with no surface and no hydrogen of their own. A learned potential cooled each from a melt, at 30 K/ps from 1,900 to 700 K, at no pressure. Most compositions were cooled more slowly, but those like this one then tend to crystallise. r²SCAN relaxed the cells to zero pressure, though a cube keeps a shear stress of about 1 GPa, and aged them: it put a vacancy (neutral, and +2) or a proton at each O, or a hydride beside each metal atom, relaxed, undid that and relaxed again, and kept any form that was over 0.04 eV lower with no O–O or metal–metal bond. A wider search can still find lower ones. A sputtered or ALD film isn't made so, and its structure may differ.", "known_errors": "Such a form is almost never the stable one, and many sites have none. Of about 2,100, 99% lay over the mean of the two neighbouring charges in HSE06, and a neutral H atom by 1.7 to 3.2 eV. In eight small radicals in r²SCAN, each element's largest principal values were on average within 3% of those of PySCF with all electrons. In another, whose spin lies in a p orbital of O, r²SCAN's isotropic part there was 50% too large, and HSE06's 4%. At a Zn with spin in its d shell, the core's term that is left out can exceed the isotropic coupling. In six defects' cells in r²SCAN, four k-points moved the largest isotropic coupling by at most 3%, though in three the gap closed, so a larger cell, which wasn't tried, might not hold the electron so. LAK's and HSE06's values are at r²SCAN's structure, and would differ at their own. No second code has repeated a film.", "lab_check": "Against the largest principal values at ten nuclei, of interstitial Zn in ZnSe, H in CaF₂, muonium in MgO and the radicals ZnH, GaO and InO, HSE06's median miss was 5%, with eight within 30%, which passes our bars of 15% and three quarters. r²SCAN's was 5%, and LAK's 6%. But the only Ga and In among them, in GaO and InO, were 46 and 68% too small in HSE06, 30 and 44% in r²SCAN, and 10 and 12% in LAK. We found no measured coupling of a vacancy, or in a film.", "series": "Hyperfine couplings: oxygen vacancies in amorphous In–Ga–Zn oxide (In:Ga:Zn = 1:1:2)", "cell": {"name": "cell 4, site 107", "atoms_with_no_defect": "In18 Ga18 Zn36 O90", "side_Å": 12.73, "film's_density_g/cm³": 5.67}, "charge": "+1", "metals_about_the_vacant_site_in_the_perfect_film": "InZn2", "atoms_within_4_Å_of_the_defect_or_described_below,_by_their_numbers_in_this_cell,_xyz_in_Å": "the vacant site: 0.00 0.00 0.00; Zn 43: 0.96 -1.62 -0.27; In 11: -1.40 0.00 -1.48; Zn 62: -1.42 -1.24 1.52; O 142: 2.08 0.02 -1.33; Zn 55: 2.23 1.70 -0.27; O 86: 1.85 -1.64 1.50; O 92: -2.56 -1.57 -0.05; O 110: -0.17 1.32 -2.73; O 98: -2.24 1.81 -0.96; O 111: -0.06 -3.07 -1.03; O 116: -0.11 0.80 3.30; O 90: 2.51 1.48 1.74; In 12: -0.65 3.08 -1.36; Zn 52: 1.31 0.09 -3.17; O 153: -2.64 0.05 2.24; O 105: -0.63 -2.64 2.48; O 126: 1.38 3.42 -0.83; Ga 26: -1.81 1.51 3.05; O 73: 2.64 -2.66 -0.93; O 114: -2.03 -1.15 -3.09; Ga 31: 3.55 -1.11 -1.43; In 8: -0.17 2.24 -4.68", "electrons": "one more than O²⁻, OH⁻, H⁻ and H₂ need", "spin's_spread": {"r²SCAN": 0.063, "LAK": 0.058, "HSE06": 0.05}, "atom_with_the_most_spin_in_its_sphere": {"r²SCAN": "In 11", "LAK": "In 11", "HSE06": "In 11"}, "nuclei,_which_are_any_H_and_the_atoms_with_the_most_spin_or_contact_density": [{"nucleus": "¹¹⁵In of atom 11", "neighbours": "O at 2.06, 2.08, 2.19 and 2.43 Å; nearest metal Zn at 3.11 Å", "from_the_defect_Å": 2.04, "in_the_perfect_film": "O at 2.08, 2.08, 2.11, 2.19 and 2.31 Å; nearest metal Zn at 3.08 Å", "moved_from_there_Å": 0.13, "spin_in_s,_p_and_d": {"r²SCAN": "0.085 0.065 0.005", "LAK": "0.091 0.074 0.003", "HSE06": "0.103 0.068 0.007"}, "isotropic_coupling_MHz": {"r²SCAN": 2638, "LAK": 2678, "HSE06": 2891}, "principal_values_MHz": {"r²SCAN": [2566, 2572, 2776], "LAK": [2599, 2605, 2831], "HSE06": [2811, 2817, 3045]}}, {"nucleus": "¹⁷O of atom 92", "neighbours_(and_how_many_O_each_metal_has)": "Zn at 1.97 Å (3 O), Zn at 2.03 Å (4 O), In at 2.17 Å (5 O), In at 2.43 Å (4 O)", "from_the_defect_Å": 3.01, "in_the_perfect_film": "Zn at 2.01 Å (4 O), In at 2.12 Å (5 O), Zn at 2.17 Å (4 O), In at 2.31 Å (5 O)", "moved_from_there_Å": 0.18, "spin_in_s,_p_and_d": {"r²SCAN": "0.008 0.062 0.000", "LAK": "0.008 0.066 0.000", "HSE06": "0.009 0.063 0.000"}, "isotropic_coupling_MHz": {"r²SCAN": -75, "LAK": -76, "HSE06": -80}, "principal_values_MHz": {"r²SCAN": [-62, -63, -99], "LAK": [-64, -65, -100], "HSE06": [-66, -67, -106]}}, {"nucleus": "¹⁷O of atom 111", "neighbours_(and_how_many_O_each_metal_has)": "Zn at 1.93 Å (4 O), In at 2.09 Å (6 O), In at 2.22 Å (6 O)", "from_the_defect_Å": 3.24, "in_the_perfect_film": "Zn at 2.03 Å (4 O), Zn at 2.11 Å (4 O), In at 2.11 Å (6 O), In at 2.32 Å (6 O)", "moved_from_there_Å": 0.13, "spin_in_s,_p_and_d": {"r²SCAN": "0.005 0.059 0.000", "LAK": "0.005 0.060 0.000", "HSE06": "0.005 0.056 0.000"}, "isotropic_coupling_MHz": {"r²SCAN": -40.4, "LAK": -43.2, "HSE06": -39.7}, "principal_values_MHz": {"r²SCAN": [-29.1, -29.2, -62.8], "LAK": [-32.5, -32.7, -64.5], "HSE06": [-28.6, -28.8, -61.8]}}, {"nucleus": "⁶⁷Zn of atom 43", "neighbours": "O at 1.93, 1.98, 2.09 and 2.25 Å; nearest metal Zn at 2.87 Å", "from_the_defect_Å": 1.9, "in_the_perfect_film": "O at 1.92, 2.00, 2.03 and 2.09 Å; nearest metal Zn at 2.77 Å", "moved_from_there_Å": 0.1, "spin_in_s,_p_and_d": {"r²SCAN": "0.014 0.020 0.015", "LAK": "0.013 0.021 0.015", "HSE06": "0.015 0.021 0.013"}, "isotropic_coupling_MHz": {"r²SCAN": 59.9, "LAK": 55.6, "HSE06": 62.9}, "principal_values_MHz": {"r²SCAN": [52.5, 57.4, 69.9], "LAK": [47.7, 52.4, 66.6], "HSE06": [55.8, 59.8, 73.1]}}, {"nucleus": "⁶⁷Zn of atom 62", "neighbours": "O at 1.88, 1.92 and 1.97 Å; nearest metal In at 3.00 Å", "from_the_defect_Å": 2.42, "in_the_perfect_film": "O at 1.95, 1.96, 1.98 and 2.17 Å; nearest metal Zn at 2.77 Å", "moved_from_there_Å": 0.6, "spin_in_s,_p_and_d": {"r²SCAN": "0.005 0.007 0.008", "LAK": "0.003 0.006 0.009", "HSE06": "0.005 0.007 0.006"}, "isotropic_coupling_MHz": {"r²SCAN": 21.0, "LAK": 13.5, "HSE06": 21.9}, "principal_values_MHz": {"r²SCAN": [17.8, 19.5, 25.8], "LAK": [9.9, 11.7, 18.9], "HSE06": [18.9, 20.3, 26.7]}}, {"nucleus": "¹¹⁵In of atom 8", "neighbours": "O at 2.05, 2.15, 2.15, 2.26, 2.31 and 2.36 Å; nearest metal Zn at 3.02 Å", "from_the_defect_Å": 5.19, "in_the_perfect_film": "O at 2.05, 2.12, 2.17, 2.26, 2.31 and 2.33 Å; nearest metal Zn at 3.00 Å", "moved_from_there_Å": 0.01, "spin_in_s,_p_and_d": {"r²SCAN": "0.005 0.002 0.001", "LAK": "0.004 0.002 0.000", "HSE06": "0.005 0.002 0.001"}, "isotropic_coupling_MHz": {"r²SCAN": 141, "LAK": 119, "HSE06": 131}, "principal_values_MHz": {"r²SCAN": [138, 138, 146], "LAK": [116, 116, 125], "HSE06": [128, 128, 136]}}], "ESR_pattern's_standard_deviation_mT": {"whole": {"r²SCAN": 271.5, "LAK": 275.5, "HSE06": 297.4}, "without_the_nucleus_that_adds_most": {"r²SCAN": 19.0, "LAK": 15.4, "HSE06": 16.8}}, "run_times": ["r²SCAN single point with spin, and hyperfine couplings, in VASP (161 atoms): 2,426 s on 16 vCPUs (AMD EPYC).", "LAK single point with spin, and hyperfine couplings, in VASP (161 atoms): 2,065 s on 16 vCPUs (AMD EPYC).", "HSE06 single point with spin, and hyperfine couplings, in VASP (161 atoms): 4,289 s on 32 vCPUs (AMD EPYC)."]}